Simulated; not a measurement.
{"formula": "C16H13IN2S", "space_group": "P-1", "property": "relaxed structure and formation energy", "method": {"name": "r²SCAN+rVV10", "program": "dft", "known_error": "On molecular and organic crystals with hydrogen in our tests, none with a Hubbard U, it put 14 formation energies 0.1 eV per atom below their measured enthalpies, and made volumes 5% too small, on average. Its competing phases and elements may have used any of our builds. Put on one zero, their energies agreed within 0.13 meV per atom in nine of ten, but about one magnetic run in fifty ended in another state."}, "notes": ["The values with spin–orbit coupling rest on a further run, with no atom moved. All the others leave it out.", "The hull is built from a list of measured and predicted phases of these elements, in the same method. Most of those were relaxed by a learned potential and then loosely by DFT, which in a few left the potential's cell as it was.", "The formation energy leaves out zero-point energy, which matters with so much hydrogen.", "The cohesive energy is relative to free atoms, and not to free molecules.", "An organic compound can lie far above the hull and still keep, since its bonds change only over high barriers.", "The groups are judged by their atoms' distances, and leave out bonds to metals.", "A label such as C1 counts that element's sites, in the structure's order.", "The formation energy is relative to graphite, H₂ molecules, N₂ molecules, orthorhombic S₈ and solid I₂.", "Our list of phases has no other structure of this formula, so none was compared.", "In a crystal of molecules, the gap in r²SCAN+rVV10 was typically 35 to 45% narrower than by G₀W₀ in our tests.", "With spin–orbit coupling a gap in r²SCAN+rVV10 is usually too narrow, so it needn't be nearer the real one than the gap without."], "structure": {"cell": {"a": 7.41, "b": 9.622, "c": 11.459, "alpha": 91.19, "beta": 106.23, "gamma": 110.37}, "sites": [["C", "2i", 0.0237, 0.3169, 0.0078], ["C", "2i", 0.0247, 0.1931, 0.1886], ["C", "2i", 0.1005, 0.3188, 0.1338], ["C", "2i", 0.1281, 0.9353, 0.8829], ["C", "2i", 0.1266, 0.81, 0.0647], ["C", "2i", 0.1535, 0.0831, 0.3754], ["C", "2i", 0.1727, 0.3173, 0.4], ["C", "2i", 0.2035, 0.9371, 0.0107], ["C", "2i", 0.2497, 0.1392, 0.4953], ["C", "2i", 0.3509, 0.3868, 0.6216], ["C", "2i", 0.3493, 0.6333, 0.8557], ["C", "2i", 0.3851, 0.7329, 0.77], ["C", "2i", 0.36, 0.0788, 0.0692], ["C", "2i", 0.3995, 0.1802, 0.9844], ["C", "2i", 0.4565, 0.6755, 0.9793], ["C", "2i", 0.4704, 0.1239, 0.1933], ["H", "2i", 0.0834, 0.4156, 0.966], ["H", "2i", 0.1221, 0.9753, 0.3283], ["H", "2i", 0.1551, 0.4234, 0.3838], ["H", "2i", 0.1836, 0.8096, 0.1628], ["H", "2i", 0.2211, 0.4173, 0.1898], ["H", "2i", 0.2331, 0.5224, 0.8246], ["H", "2i", 0.2485, 0.3561, 0.6771], ["H", "2i", 0.298, 0.6988, 0.6738], ["H", "2i", 0.3155, 0.0894, 0.5705], ["H", "2i", 0.3703, 0.4995, 0.5992], ["H", "2i", 0.4283, 0.5987, 0.0458], ["H", "2i", 0.4965, 0.3788, 0.6678], ["H", "2i", 0.4442, 0.0471, 0.2602], ["N", "2i", 0.1074, 0.1964, 0.3169], ["N", "2i", 0.2611, 0.2846, 0.508], ["S", "2i", 0.2494, 0.1034, 0.8345], ["I", "2i", 0.194, 0.7102, 0.4012]], "relaxed_in": "r²SCAN+rVV10", "before_relaxation": {"source": "a measured one from the Crystallography Open Database", "space_group": "P-1", "cell": {"a": 7.623, "b": 9.628, "c": 11.667, "alpha": 91.53, "beta": 108.05, "gamma": 109.39}, "sites": [["C", "2i", 0.0132, 0.3008, 0.0041], ["C", "2i", 0.0172, 0.1812, 0.1821], ["C", "2i", 0.0928, 0.3036, 0.1288], ["C", "2i", 0.1379, 0.9445, 0.8894], ["C", "2i", 0.1387, 0.8224, 0.068], ["C", "2i", 0.1515, 0.0743, 0.3702], ["C", "2i", 0.16, 0.3039, 0.3938], ["C", "2i", 0.2164, 0.9477, 0.0158], ["C", "2i", 0.2423, 0.1296, 0.4882], ["C", "2i", 0.3329, 0.3767, 0.615], ["C", "2i", 0.3352, 0.6294, 0.8512], ["C", "2i", 0.3689, 0.7247, 0.7668], ["C", "2i", 0.3747, 0.0877, 0.0748], ["C", "2i", 0.4122, 0.1857, 0.9908], ["C", "2i", 0.4434, 0.6729, 0.9729], ["C", "2i", 0.4874, 0.1349, 0.1978], ["H", "2i", 0.0645, 0.3855, 0.968], ["H", "2i", 0.1263, 0.977, 0.3339], ["H", "2i", 0.1423, 0.3955, 0.378], ["H", "2i", 0.1912, 0.8227, 0.1533], ["H", "2i", 0.1989, 0.3891, 0.1775], ["H", "2i", 0.2361, 0.5329, 0.8244], ["H", "2i", 0.2461, 0.3481, 0.6639], ["H", "2i", 0.2915, 0.6927, 0.6831], ["H", "2i", 0.2942, 0.0791, 0.5513], ["H", "2i", 0.3473, 0.4777, 0.5964], ["H", "2i", 0.4201, 0.608, 0.0309], ["H", "2i", 0.4629, 0.3736, 0.6607], ["H", "2i", 0.4654, 0.071, 0.2566], ["N", "2i", 0.101, 0.185, 0.3108], ["N", "2i", 0.2469, 0.2732, 0.5014], ["S", "2i", 0.2579, 0.1088, 0.8413], ["I", "2i", 0.1998, 0.7009, 0.3953]]}}, "values": {"formation_energy_eV_per_atom": -0.009, "energy_above_hull_meV_per_atom": 195, "cohesive_energy_eV_per_atom": 5.09, "band_gap_eV": 2.75, "gap_is_direct": false, "least_direct_gap_eV": 2.79, "density_g_per_cm3": 1.79, "volume_Å3_per_atom": 11.05, "magnetic_order": "none", "formation_energy_with_spin_orbit_eV_per_atom": -0.008, "band_gap_with_spin_orbit_eV": 2.52, "least_direct_gap_with_spin_orbit_eV": 2.57, "covalent_groups_of_non_metals_per_formula_unit": {"C16H13N2S": 1}, "dimensions_of_bonding": 0, "is_polar": false, "nearest_neighbours_Å": {"C–H": 1.08, "C–N": 1.33, "C–C": 1.36, "C–S": 1.74, "H–I": 2.67}, "neighbours": {"C1, C3, C5, C11, C12, C15 and C16": "1 H at 1.08 to 1.09 Å and 2 C at 1.38 to 1.40 Å (C–C–C 118 to 121°)", "C2": "2 C at 1.39 Å and 1 N at 1.42 Å", "C4 and C14": "2 C at 1.39 to 1.41 Å (120 to 122° apart) and 1 S at 1.74 Å", "C6 and C9": "1 H at 1.08 Å, 1 C at 1.36 Å and 1 N at 1.37 to 1.38 Å (C–C–N 107°)", "C7": "1 H at 1.09 Å and 2 N at 1.33 and 1.34 Å (N–C–N 108°)", "C8 and C13": "3 C at 1.39 to 1.44 Å", "C10": "3 H at 1.09 Å and 1 N at 1.45 Å", "H1, H2, H3, H4, H5, H6, H7, H8, H9, H10, H11, H12 and H13": "1 C at 1.08 to 1.09 Å", "N1 and N2": "3 C at 1.33 to 1.45 Å", "S": "2 C at 1.74 Å (91° apart)", "I": "1 H at 2.67 Å"}, "lowest_mixture_of_other_formulas": [{"formula": "C", "share_of_atoms": 0.447}, {"formula": "CH4", "space_group": "I-43m", "share_of_atoms": 0.189, "formation_energy_eV_per_atom": -0.258, "structure_is_from": "the Materials Project"}, {"formula": "NH4I", "space_group": "P4/nmm", "share_of_atoms": 0.182, "formation_energy_eV_per_atom": -0.499, "structure_is_from": "the Materials Project"}, {"formula": "(NH4)2S", "space_group": "Fm-3m", "share_of_atoms": 0.125, "formation_energy_eV_per_atom": -0.377, "structure_is_from": "OQMD"}, {"formula": "(NH4)2S5", "space_group": "P2_1/c", "share_of_atoms": 0.057, "formation_energy_eV_per_atom": -0.3, "structure_is_from": "the Materials Project"}], "energy_above_that_mixture_meV_per_atom": 195}, "measured": ["Measured at 198 K: a = 7.623 Å, b = 9.628 Å, c = 11.667 Å, α = 91.53°, β = 108.05° and γ = 109.39° (Tronnier et al., Organometallics, 2012; COD 4079426). The relaxed volume is 4.1% smaller. In the measured cell, the relaxed fractional coordinates put every atom but H within 0.15 Å of its measured place, and every H within 0.29 Å. A measured place of H is often rough, above all where it was found with X-rays, which hardly see H and put it too near the atom that it is bonded to."], "notes_on_the_results": {"notes": ["DFT reaches this structure both by itself and after a learned potential has taken the relaxation's first steps. No distortion of lower symmetry was looked for, except any that an order of spins or orbitals brings, so the crystal may be unstable against one.", "The strongest bonds, judged by their lengths, form separate C₁₆H₁₃N₂S groups and single I atoms, and the shortest contact between those is H–H at 2.28 Å. That joins two of one kind of part, and not parts of different kinds. Between atoms other than H it is C–C at 3.48 Å.", "No moments survive from a start with parallel spins.", "The band gap is indirect, from the zone-boundary point k = (0, 0, 0.5) to the zone-boundary point k = (0.5, 0, 0). The least direct gap lies at the zone-boundary point k = (0.5, 0, 0). Here k is in the reciprocal axes of the conventional cell."]}, "run_times": {"relaxation_and_ground_state": ["The learned potential PET-MAD, first guess at the structure, which DFT may not use (66 atoms): 98 s on 4 vCPUs (AMD EPYC).", "r²SCAN+rVV10 single point, 3 runs (66 atoms, 12 k-points): from 14 s to 30 s (spin-polarised) on 16 vCPUs (Intel Xeon), summing to 73 s.", "r²SCAN+rVV10 relaxation, 4 runs (66 atoms): from 8 s (12 k-points, 2 steps) to 33 s (12 k-points, 17 steps) on 16 vCPUs (AMD EPYC), summing to 79 s.", "r²SCAN+rVV10 single point with band energies, 2 runs (66 atoms, 12 k-points): 21 s (bands at 77 k-points) and 35 s (bands at 38 k-points) on 16 vCPUs.", "r²SCAN+rVV10+SOC single point with band energies, 2 runs (66 atoms, 12 k-points): 24 s (with a search for the band edges over many further k-points) and 25 s (bands at 10 k-points) on 16 vCPUs (AMD EPYC).", "Together these used 75 vCPU-minutes."]}}